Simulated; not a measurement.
{"formula": "CoBr2", "space_group": "P-3m1", "property": "the gap and the moments in a hybrid functional", "method": {"name": "a hybrid functional, starting from the crystal as relaxed in r²SCAN+U+rVV10 (U = 2.3 eV on Co)", "program": "dft", "settings": {"hybrid": "r2SCAN0"}, "run_in": "r²SCAN0", "as_run": ["The DFT code calculated the crystal as relaxed in r²SCAN+U+rVV10, with no atom moved and in its magnetic order, in r²SCAN0, which has 25% exact exchange at every range, with the rest of exchange and correlation from r²SCAN."], "in_general": "Bands and any moments are made self-consistent in the hybrid from the ground state's magnetic order, with atoms held and without spin–orbit coupling. The less a crystal screens, the more exact exchange it needs. In our tests against 125 nonmagnetic solids' measured gaps, HSE06 was mostly nearer where PBE0 gave under 5 eV, which averaged 0.5 too wide. PBE0 was nearer above. Beyond 6.5 eV both fell short. The DFT code gives the levels and the moments, and our own scripts find the band edges among them."}, "values": {"band_gap_by_r²SCAN0_in_eV": 4.99}, "structure": {"cell": {"a": 3.745, "c": 6.101}, "sites": [["Co", "1a", 0, 0, 0], ["Br", "2d", "1/3", "2/3", 0.2356]], "relaxed_in": "r²SCAN+U+rVV10 (U = 2.3 eV on Co)", "starting_structure": "a calculated one from the Materials Project"}, "notes_on_the_results": {"notes": ["The DFT code calculated the crystal as relaxed in r²SCAN+U+rVV10, with no atom moved and in its magnetic order, in r²SCAN0, which has 25% exact exchange at every range, with the rest of exchange and correlation from r²SCAN.", "Band gap (r²SCAN0): 4.99 eV, direct. That is in the zone of the magnetic cell, which is twice as large as the crystal's primitive cell and folds its bands. r²SCAN+U+rVV10's own gap is 2.66 eV, and direct.", "Moments in r²SCAN0: Co 2.72 (2.66 before) μB, with a net moment of 0.00 μB per formula unit."]}, "run_times": {"this_calculation": ["r²SCAN0 single point with band energies (6 atoms, 72 k-points, bands at 1 k-point, spin-polarised): 1.7 min on 16 vCPUs (Intel Xeon)."]}}